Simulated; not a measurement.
{"formula": "CdIrAsO6", "space_group": "P-31c", "property": "altermagnetism and spin splitting", "method": {"name": "r²SCAN", "program": "dft", "known_error": "Its classing of a given order agreed with a second analysis for all 137 antiferromagnets in our tests, so it is as sure as the calculated order and structure."}, "notes": ["These values belong to the calculated collinear order, which may well not be the real one, and another order would have others.", "The values leave out spin–orbit coupling.", "The remaining notes are on the crystal's structure and ground state.", "Without a U, r²SCAN can turn an insulating oxide or halide with moments into a metal.", "The magnetic orders were compared without spin–orbit coupling, which is strong on Ir, and can change which is lowest.", "r²SCAN can give a metal moments that are too large, or that the real one lacks, and can choose the wrong order."], "caution": "The crystal's structure or ground state is in some doubt; see the notes after the results.", "structure": {"cell": {"a": 5.047, "c": 9.566}, "sites": [["Cd", "2b", 0, 0, 0], ["Ir", "2c", "1/3", "2/3", 0.25], ["As", "2d", "2/3", "1/3", 0.25], ["O", "12i", 0.0162, 0.3764, 0.6429]], "relaxed_in": "r²SCAN", "starting_structure": "a calculated one from the Alexandria database"}, "values": {"is_altermagnet": false, "largest_spin_moment_within_a_sphere_μB": 0.77}, "ground_state": {"method": "r²SCAN", "program": "dft", "energy_above_hull_meV_per_atom": 49, "magnetic_order": "antiferromagnetic"}, "notes_on_the_results": {"notes": ["In the calculated order, spins are parallel out to 5.05 Å, and opposed in all of the Ir–Ir pairs at 5.60 Å and in all at 7.54 Å. The real crystal's pattern can be another.", "It isn't an altermagnet, since an inversion takes one spin's atoms to the other's, which makes the two spins' bands the same at every k-point. None of the orders that were searched is one.", "The remaining notes are on the crystal's structure and ground state.", "The Ir ions lie on a symmetry axis and, by a rough count from the net moment, may have their d level partly filled. Uniform strains that split it led to no clearly lower state, but no run started from a Jahn–Teller distortion that alternates from ion to ion. So r²SCAN could have missed a gap that needs such a distortion, or an order of the orbitals or charges.", "Spin–orbit coupling takes the ground state's density of states at the Fermi level from 0.17 to 0.24 per eV per atom.", "By the formula's charges, its Ir has four 5d electrons, and in an octahedron spin–orbit coupling usually leaves such an ion with no moment (J = 0). So the real crystal may well have no moments on Ir, and no order of them. In our tests K₂OsBr₆ and Ba₂YIrO₆ kept their moments even with the coupling, though both are really non-magnetic (Warzanowski et al., doi:10.1103/PhysRevB.108.125120, 2023; and Hammerath et al., arXiv:1707.06027, 2017)."]}}